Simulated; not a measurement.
{"formula": "Ra2EuB6O12", "space_group": "R-3", "property": "electric field gradients and quadrupole couplings", "method": {"name": "r²SCAN", "program": "dft", "known_error": "In our tests on 74 crystals, none a known magnet or with a U, 83 quadrupole couplings lay typically 10% from the measured ones, but small ones can be far off, and in four salts with nearly degenerate d orbitals Fe's Mössbauer splittings were mostly 1.6 to 3 times too large."}, "notes": ["The gradients are for atoms at rest. Vzz is the tensor's principal value of largest size. A coupling is the size of eQVzz/h, for the isotope's tabulated quadrupole moment Q (Stone, IAEA, INDC(NDS)-0833, 2021). A site's number counts its element's sites in the structure's order.", "Spin–orbit coupling is left out, which can move the gradients at and beside Eu. In our tests it moved some heavy elements' by next to nothing, and Bi's in Bi₂Se₃ by over half.", "We haven't compared a gradient at Eu with measurement, so the known error doesn't cover it.", "We haven't compared a gradient at Ra with measurement, so the known error doesn't cover it.", "The gradients are those of the magnetic state, whose order, uneven filling of the orbitals or slight distortion can give a site a gradient or an asymmetry that the structure's symmetry forbids. Where it makes a site's atoms differ, the largest is given. An NQR line leaves out the hyperfine field of that order, which would split it.", "The remaining notes are on the crystal's structure and ground state.", "Nearly all the compounds of Ra from which the hull is built are copies of like elements' compounds, so a missing competing phase is likelier than usual.", "r²SCAN can make the volume of a compound of divalent Eu 5% too small.", "r²SCAN can choose the wrong magnetic order in a metal."], "caution": "Some of these results are doubtful; see the notes after them.", "values": {"sites": {"Ra": {"Vzz_1e21_V_per_m2": 25.9, "asymmetry": 0.0}, "Eu": {"Vzz_1e21_V_per_m2": -16.0, "asymmetry": 0.0, "isotope": "151Eu", "quadrupole_coupling_size_MHz": 350, "highest_NQR_line_MHz": 105}, "B": {"Vzz_1e21_V_per_m2": 2.53, "asymmetry": 0.65, "Vzz_axis": "along c", "isotope": "11B", "quadrupole_coupling_size_MHz": 2.48, "highest_NQR_line_MHz": 1.32}, "O1": {"Vzz_1e21_V_per_m2": -6.32, "asymmetry": 0.28, "isotope": "17O", "quadrupole_coupling_size_MHz": 3.91, "highest_NQR_line_MHz": 1.16}, "O2": {"Vzz_1e21_V_per_m2": 7.73, "asymmetry": 0.47, "isotope": "17O", "quadrupole_coupling_size_MHz": 4.78, "highest_NQR_line_MHz": 1.38}}}, "structure": {"cell": {"a": 7.333, "c": 18.479}, "sites": [["Ra", "6c", 0, 0, 0.2084], ["Eu", "3a", 0, 0, 0], ["B", "18f", 0.0444, 0.2131, 0.5816], ["O", "18f", 0.0059, 0.7478, 0.0895], ["O", "18f", 0.0425, 0.2058, 0.4163]], "relaxed_in": "r²SCAN", "starting_structure": "a guess, made by putting other elements into another crystal's structure, with its cell estimated from like compounds, by learned potentials and a fit to DFT's volumes"}, "ground_state": {"method": "r²SCAN", "program": "dft", "energy_above_hull_meV_per_atom": 0, "magnetic_order": "ferromagnetic", "kind_of_order_is_decided_in_this_method": false}, "notes_on_the_results": {"notes": ["By Löwdin's projections, B's p orbital along the axis of Vzz holds 0.54 electrons, and the two across it 0.63 each on average. These counts move charge from anions to cations, so they compare only between sites with like neighbours, and to about 0.03 electron. In our tests an imbalance of under 0.2 electron followed the gradient poorly.", "At Ra, Eu, O1 and O2, a coarser mesh of k-points may change the gradient by up to a quarter, or by 0.04 × 10²¹ V/m² where it is small.", "The remaining notes are on the crystal's structure and ground state.", "The magnetic order is undecided, since the lowest states are too close to rank with confidence. The spins lie 7.3 Å or more apart and hardly couple, so they would be paramagnetic at all but the lowest temperatures.", "r²SCAN puts europium's filled 4f states too high, which often closes a gap, and then makes its magnetic order unreliable. In that functional the crystal's electrons nearly fill whole bands, so the real one may well be a semiconductor.", "Spin–orbit coupling takes the ground state's density of states at the Fermi level from 0.05 to 0.49 per eV per atom."]}, "run_times": {"this_property": ["r²SCAN single point with electric field gradients, 2 runs (21 atoms, spin-polarised): 28 s (7×7×7 k-mesh) and 2.2 min (9×9×9 k-mesh) on 16 vCPUs.", "r²SCAN single point (21 atoms, 7×7×7 k-mesh, spin-polarised): 66 s on 16 vCPUs (Intel Xeon).", "Together these used 60 vCPU-minutes."]}}